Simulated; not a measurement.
{"series": "H that takes the H off one passivated site (at H147, a dangling bond on Si, backed by two O and one Si) in a stack of SiO₂ on Si(111), by that H", "what_changes": "that H", "about": "These values are gathered from the members' own records, and the series may have further members that aren't given here. A pair of members is compared in the methods that have both. The methods disagree on it if two put it in opposite orders, each by more than any stated margin, and it's otherwise too close to tell if one is within that margin. Signs are counted likewise. A percentage is null where the mean size is within the margin. Agreement between methods doesn't show that they're right.", "quantities": [{"quantity": "the barrier from the start, in eV", "methods_and_checks": ["Plane-wave PAW DFT, with waves that fade out about a cutoff of 510 eV and end at 561, the one k-point (¼, ¼, ¼) and 0.01 eV of Gaussian smearing. A learned potential proposed each route, and r²SCAN and HSE06 each relaxed its ends and its elastic band, unless a member's note says otherwise. The other hybrids are single points on HSE06's path, and the other functionals on r²SCAN's. Each member has its own lowest route, so the partner atoms can differ, as well as what the series changes. A route has a start and an end. Each is this route's own local minimum, with the reactants or the products side by side, and their lowest form can lie well under it. A site alone was relaxed once from the clean stack's structure, with no search for lower forms. Against 10 measured activation energies of H₂'s reaction with dangling bonds and of the H's loss, with zero-point terms, HSE06 was 0.35 eV off on average (16% of their size). That missed our marks, but beat predicting no change between like cases. The others' mean misses were: HISS 0.36 eV (17%), r²SCAN 0.39 eV (18%). At the Si and Ge of a channel, its barriers counted from H₂ in the gas were on average 0.33 eV too low (21%), and its energies to free an H atom 0.48 eV too high (18%). Some of the measured barriers count from H₂ dissolved in the oxide, which could move that first error by 0.1 eV (6%) either way. Those are all in Si, SiGe, SiC or SiO₂, and no other material's, passivant's or step's energy was checked. For SiO₂ on Si(111), the HSE06 barrier for holes from Si into amorphous SiO₂, as a mean over its interfaces, is 0.90 eV (20%) under the median of 4 laboratories' measurements. For SiO₂ on Si(111), the HSE06 barrier for electrons from the valence edge of Si into amorphous SiO₂, as a mean over its interfaces, is 0.34 eV (8%) under the median of 2 laboratories' measurements."], "members": [{"member": "H in a bond of the channel, with the charge +1", "note": "The step is Si–H + H in a bond of the channel → bare Si + H₂, in a cell of charge +1. In r²SCAN another route's start, with the reactants placed otherwise, lies 0.18 eV under this one's, so the barrier from there is that much higher.", "HSE06": 1.25, "HISS": 1.47, "r²SCAN": 1.18}, {"member": "H in a bond of the channel, with the charge −1", "note": "The step is Si–H + H in a bond of the channel → bare Si + H₂, in a cell of charge −1. In HSE06 and r²SCAN H275 starts on Si143 alone, and not midway in a bond.", "HSE06": 1.73, "HISS": 1.94, "r²SCAN": 1.54}, {"member": "a proton on an anion", "note": "The step is Si–H + H on an anion → bare Si + H₂, in a cell of charge +1. In r²SCAN another route's start, with the reactants placed otherwise, lies 0.30 eV under this one's, so the barrier from there is that much higher.", "HSE06": 0.75, "HISS": 0.89, "r²SCAN": 0.61}], "agreement": {"margin": 0.05, "all methods": {"on_each_member's_sign": {"agree": 3, "disagree": 0}, "on_each_pair's_order": {"agree": 3, "disagree": 0}}, "HISS against HSE06": {"on_each_member's_sign": {"agree": 3, "disagree": 0}, "on_each_pair's_order": {"agree": 3, "disagree": 0}, "mean_difference": 0.19, "mean_absolute_difference_as_percent_of_the_mean_size": 15.3, "mean_absolute_difference_in_changes_between_members_as_percent_of_their_mean_size": 8.2}, "r²SCAN against HSE06": {"on_each_member's_sign": {"agree": 3, "disagree": 0}, "on_each_pair's_order": {"agree": 3, "disagree": 0}, "mean_difference": -0.133, "mean_absolute_difference_as_percent_of_the_mean_size": 10.7, "mean_absolute_difference_in_changes_between_members_as_percent_of_their_mean_size": 12.2}}}, {"quantity": "the reverse barrier, in eV", "methods_and_checks": ["Plane-wave PAW DFT, with waves that fade out about a cutoff of 510 eV and end at 561, the one k-point (¼, ¼, ¼) and 0.01 eV of Gaussian smearing. A learned potential proposed each route, and r²SCAN and HSE06 each relaxed its ends and its elastic band, unless a member's note says otherwise. The other hybrids are single points on HSE06's path, and the other functionals on r²SCAN's. Each member has its own lowest route, so the partner atoms can differ, as well as what the series changes. A route has a start and an end. Each is this route's own local minimum, with the reactants or the products side by side, and their lowest form can lie well under it. A site alone was relaxed once from the clean stack's structure, with no search for lower forms. Against 10 measured activation energies of H₂'s reaction with dangling bonds and of the H's loss, with zero-point terms, HSE06 was 0.35 eV off on average (16% of their size). That missed our marks, but beat predicting no change between like cases. The others' mean misses were: HISS 0.36 eV (17%), r²SCAN 0.39 eV (18%). At the Si and Ge of a channel, its barriers counted from H₂ in the gas were on average 0.33 eV too low (21%), and its energies to free an H atom 0.48 eV too high (18%). Some of the measured barriers count from H₂ dissolved in the oxide, which could move that first error by 0.1 eV (6%) either way. Those are all in Si, SiGe, SiC or SiO₂, and no other material's, passivant's or step's energy was checked. For SiO₂ on Si(111), the HSE06 barrier for holes from Si into amorphous SiO₂, as a mean over its interfaces, is 0.90 eV (20%) under the median of 4 laboratories' measurements. For SiO₂ on Si(111), the HSE06 barrier for electrons from the valence edge of Si into amorphous SiO₂, as a mean over its interfaces, is 0.34 eV (8%) under the median of 2 laboratories' measurements."], "members": [{"member": "H in a bond of the channel, with the charge +1", "note": "The step is Si–H + H in a bond of the channel → bare Si + H₂, in a cell of charge +1. In r²SCAN another route's start, with the reactants placed otherwise, lies 0.18 eV under this one's, so the barrier from there is that much higher.", "HSE06": 1.09, "HISS": 1.23, "r²SCAN": 0.99}, {"member": "H in a bond of the channel, with the charge −1", "note": "The step is Si–H + H in a bond of the channel → bare Si + H₂, in a cell of charge −1. In HSE06 and r²SCAN H275 starts on Si143 alone, and not midway in a bond.", "HSE06": 0.33, "HISS": 0.41}, {"member": "a proton on an anion", "note": "The step is Si–H + H on an anion → bare Si + H₂, in a cell of charge +1. In r²SCAN another route's start, with the reactants placed otherwise, lies 0.30 eV under this one's, so the barrier from there is that much higher.", "HSE06": 0.55, "HISS": 0.63, "r²SCAN": 0.51}], "agreement": {"margin": 0.05, "all methods": {"on_each_member's_sign": {"agree": 3, "disagree": 0}, "on_each_pair's_order": {"agree": 3, "disagree": 0}}, "HISS against HSE06": {"on_each_member's_sign": {"agree": 3, "disagree": 0}, "on_each_pair's_order": {"agree": 3, "disagree": 0}, "mean_difference": 0.1, "mean_absolute_difference_as_percent_of_the_mean_size": 15.2, "mean_absolute_difference_in_changes_between_members_as_percent_of_their_mean_size": 7.9}, "r²SCAN against HSE06": {"on_each_member's_sign": {"agree": 2, "disagree": 0}, "on_each_pair's_order": {"agree": 1, "disagree": 0}, "mean_difference": -0.07, "mean_absolute_difference_as_percent_of_the_mean_size": 8.5, "mean_absolute_difference_in_changes_between_members_as_percent_of_their_mean_size": 11.1}}}, {"quantity": "the reaction energy, in eV", "methods_and_checks": ["Plane-wave PAW DFT, with waves that fade out about a cutoff of 510 eV and end at 561, the one k-point (¼, ¼, ¼) and 0.01 eV of Gaussian smearing. A learned potential proposed each route, and r²SCAN and HSE06 each relaxed its ends and its elastic band, unless a member's note says otherwise. The other hybrids are single points on HSE06's path, and the other functionals on r²SCAN's. Each member has its own lowest route, so the partner atoms can differ, as well as what the series changes. A route has a start and an end. Each is this route's own local minimum, with the reactants or the products side by side, and their lowest form can lie well under it. A site alone was relaxed once from the clean stack's structure, with no search for lower forms. Against 10 measured activation energies of H₂'s reaction with dangling bonds and of the H's loss, with zero-point terms, HSE06 was 0.35 eV off on average (16% of their size). That missed our marks, but beat predicting no change between like cases. The others' mean misses were: HISS 0.36 eV (17%), r²SCAN 0.39 eV (18%). At the Si and Ge of a channel, its barriers counted from H₂ in the gas were on average 0.33 eV too low (21%), and its energies to free an H atom 0.48 eV too high (18%). Some of the measured barriers count from H₂ dissolved in the oxide, which could move that first error by 0.1 eV (6%) either way. Those are all in Si, SiGe, SiC or SiO₂, and no other material's, passivant's or step's energy was checked. For SiO₂ on Si(111), the HSE06 barrier for holes from Si into amorphous SiO₂, as a mean over its interfaces, is 0.90 eV (20%) under the median of 4 laboratories' measurements. For SiO₂ on Si(111), the HSE06 barrier for electrons from the valence edge of Si into amorphous SiO₂, as a mean over its interfaces, is 0.34 eV (8%) under the median of 2 laboratories' measurements."], "members": [{"member": "H in a bond of the channel, with the charge +1", "note": "The step is Si–H + H in a bond of the channel → bare Si + H₂, in a cell of charge +1. In r²SCAN another route's start, with the reactants placed otherwise, lies 0.18 eV under this one's, so the barrier from there is that much higher.", "HSE06": 0.16, "HISS": 0.24, "r²SCAN": 0.19}, {"member": "H in a bond of the channel, with the charge −1", "note": "The step is Si–H + H in a bond of the channel → bare Si + H₂, in a cell of charge −1. In HSE06 and r²SCAN H275 starts on Si143 alone, and not midway in a bond.", "HSE06": 1.39, "HISS": 1.54}, {"member": "a proton on an anion", "note": "The step is Si–H + H on an anion → bare Si + H₂, in a cell of charge +1. In r²SCAN another route's start, with the reactants placed otherwise, lies 0.30 eV under this one's, so the barrier from there is that much higher.", "HSE06": 0.2, "HISS": 0.25, "r²SCAN": 0.1}], "agreement": {"margin": 0.05, "all methods": {"on_each_member's_sign": {"agree": 3, "disagree": 0}, "on_each_pair's_order": {"agree": 2, "disagree": 0, "too_close_to_tell": 1}}, "HISS against HSE06": {"on_each_member's_sign": {"agree": 3, "disagree": 0}, "on_each_pair's_order": {"agree": 2, "disagree": 0, "too_close_to_tell": 1}, "mean_difference": 0.0933, "mean_absolute_difference_as_percent_of_the_mean_size": 16.0, "mean_absolute_difference_in_changes_between_members_as_percent_of_their_mean_size": 8.1}, "r²SCAN against HSE06": {"on_each_member's_sign": {"agree": 2, "disagree": 0}, "on_each_pair's_order": {"agree": 0, "disagree": 0, "too_close_to_tell": 1}, "mean_difference": -0.035, "mean_absolute_difference_as_percent_of_the_mean_size": 36.1, "mean_absolute_difference_in_changes_between_members_as_percent_of_their_mean_size": null}}}]}